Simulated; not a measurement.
{"formula": "Y2V3O9", "space_group": "P2_1", "property": "relaxed structure and formation energy", "method": {"name": "r²SCAN+U (U = 1 eV on V)", "program": "dft", "known_error": "On oxides and halides with a U in our tests, it missed measured formation enthalpies by 0.03 eV per atom and volumes by 1% on average. Its competing phases and elements may have used any of our builds. Put on one zero, their energies agreed within 0.13 meV per atom in nine of ten, but about one magnetic run in fifty ended in another state."}, "notes": ["A learned potential took the relaxation's first steps, and DFT finished it. No distortion of lower symmetry was looked for, except any that an order of spins or orbitals brings, so the crystal may be unstable against one.", "The hull is built from a list of measured and predicted phases of these elements, in the same method. Most of those were relaxed by a learned potential and then loosely by DFT, which in a few left the potential's cell as it was.", "The energies of the metals with a U, and of O₂, F₂ and Cl₂, each have a shift that is fitted to measured formation enthalpies.", "A label such as Y1 counts that element's sites, in the structure's order.", "The formation energy is relative to hcp Y (ferromagnetic in r²SCAN, unlike the real metal; the moments lower that metal by about 40 meV per Y atom), V's fitted energy and O₂'s fitted energy.", "In our tests on six oxides and oxyhalides of Ti or V with one d electron, the gap in r²SCAN with a U was 0.1 to 0.7 eV too narrow in three, but about 0.8 too wide in the three whose measured gaps are only 0.1 to 0.2 eV.", "r²SCAN+U can choose the wrong magnetic order, or give one to a crystal that really has none.", "A U can give moments to a compound with one d electron that really has none, as it does the metal SrVO₃, and VO₂, whose ions really pair.", "With a U, an order of the d orbitals can distort a crystal far more than it really does."], "caution": "Some of these results are doubtful; see the notes after them.", "values": {"formation_energy_eV_per_atom": -2.999, "energy_above_hull_meV_per_atom": 108, "band_gap_eV": 0.66, "gap_is_direct": true, "least_direct_gap_eV": 0.66, "density_g_per_cm3": 4.94, "volume_Å3_per_atom": 11.39, "magnetic_order": "ferromagnetic", "kind_of_order_is_decided_in_this_method": true, "net_moment_μB_per_formula_unit": 3.0, "dimensions_of_bonding": 3, "is_polar": true, "nearest_neighbours_Å": {"V–O": 1.73, "Y–O": 2.21}, "neighbours": {"Y1 and Y3": "10 O (8 at 2.27 to 2.51 and 2 at 2.96 to 2.97 Å) [more O from 3.36 Å]", "Y2 and Y4": "8 O at 2.21 to 2.65 Å [1 more O at 3.09 to 3.12 Å]", "V1, V2, V3, V4, V5 and V6": "6 O at 1.73 to 2.16 Å [VO₆ octahedron, uneven bonds, angles 80 to 103°]", "O1 and O18": "2 V (1 at 1.77 to 1.79 and 1 at 2.06 to 2.08 Å) (164 to 168° apart) and 2 Y at 2.43 to 2.63 Å", "O2, O3, O4, O6, O13, O14, O15, O16 and O17": "2 V at 1.82 to 2.01 Å (137 to 161° apart) and 2 Y at 2.26 to 2.65 Å", "O5, O7 and O12": "2 V at 1.92 to 2.05 Å and 2 Y at 2.21 to 2.36 Å", "O8 and O11": "2 V (1 at 1.73 and 1 at 2.15 to 2.16 Å) and 1 Y at 2.33 to 2.34 Å", "O9 and O10": "2 V at 1.78 to 1.97 Å (159 to 161° apart) and 2 Y (1 at 2.36 to 2.41 and 1 at 2.96 Å)"}, "shortest_distances_of_other_pairs_Å": {"Y–V": 2.96, "V–V": 3.66, "Y–Y": 3.7}, "lowest_mixture_of_other_formulas": [{"formula": "YVO4", "space_group": "I4_1/amd", "share_of_atoms": 0.643, "formation_energy_eV_per_atom": -3.222, "structure_is_from": "the Materials Project"}, {"formula": "V2O3", "space_group": "C2/c", "share_of_atoms": 0.179, "formation_energy_eV_per_atom": -2.517, "structure_is_from": "the Materials Project"}, {"formula": "YVO3", "space_group": "Pnma", "share_of_atoms": 0.179, "formation_energy_eV_per_atom": -3.285}], "energy_above_that_mixture_meV_per_atom": 108}, "structure": {"cell": {"a": 5.218, "b": 16.157, "c": 7.564, "beta": 90.01}, "sites": [["Y", "2a", 0.2268, 0, 0.0034], ["Y", "2a", 0.2452, 0.3288, 0.9977], ["Y", "2a", 0.258, 0.0311, 0.5042], ["Y", "2a", 0.2692, 0.7056, 0.5002], ["V", "2a", 0.2345, 0.1797, 0.2459], ["V", "2a", 0.2446, 0.8478, 0.2546], ["V", "2a", 0.2518, 0.5131, 0.7271], ["V", "2a", 0.2557, 0.1819, 0.7582], ["V", "2a", 0.2568, 0.8522, 0.7415], ["V", "2a", 0.2599, 0.518, 0.2268], ["O", "2a", 0.009, 0.7546, 0.7789], ["O", "2a", 0.0313, 0.7609, 0.2143], ["O", "2a", 0.0446, 0.4187, 0.1862], ["O", "2a", 0.0534, 0.0792, 0.2245], ["O", "2a", 0.0555, 0.4225, 0.8186], ["O", "2a", 0.0606, 0.0756, 0.7742], ["O", "2a", 0.1476, 0.1716, 0.506], ["O", "2a", 0.1812, 0.505, 0.5046], ["O", "2a", 0.187, 0.8495, 0.5012], ["O", "2a", 0.3054, 0.181, 0.9906], ["O", "2a", 0.3346, 0.5286, 0.0053], ["O", "2a", 0.3442, 0.8625, 0.003], ["O", "2a", 0.4274, 0.9541, 0.2759], ["O", "2a", 0.4358, 0.9531, 0.7222], ["O", "2a", 0.457, 0.6124, 0.3192], ["O", "2a", 0.4693, 0.2766, 0.7133], ["O", "2a", 0.4698, 0.6141, 0.6872], ["O", "2a", 0.4905, 0.2777, 0.2725]], "relaxed_in": "r²SCAN+U (U = 1 eV on V)", "before_relaxation": {"source": "a calculated one from the Materials Project", "space_group": "P2_12_12_1", "cell": {"a": 5.285, "b": 7.633, "c": 16.372}, "sites": [["Y", "4a", 0.0086, 0.0006, 0.2337], ["Y", "4a", 0.0169, 0.0019, 0.5619], ["V", "4a", 0.0035, 0.2517, 0.7507], ["V", "4a", 0.0051, 0.2533, 0.0826], ["V", "4a", 0.014, 0.2402, 0.4147], ["O", "4a", 0.0621, 0.4989, 0.0812], ["O", "4a", 0.0769, 0.4981, 0.7412], ["O", "4a", 0.107, 0.5026, 0.4035], ["O", "4a", 0.1899, 0.7809, 0.3131], ["O", "4a", 0.1913, 0.2188, 0.3111], ["O", "4a", 0.2068, 0.8154, 0.654], ["O", "4a", 0.211, 0.2083, 0.9936], ["O", "4a", 0.2161, 0.1857, 0.6524], ["O", "4a", 0.2306, 0.7777, 0.9884]]}}, "notes_on_the_results": {"notes": ["The crystal's relaxation began in space group P2_12_12_1 with 56 atoms in the primitive cell, and didn't keep that symmetry.", "Through their 10 O, Y1 and Y3 each share faces with 4 V, edges with 3 Y and 4 V, and corners with 4 Y. Through their 8 O, Y2 and Y4 each share faces with 2 V, edges with 1 Y and 4 V, and corners with 6 Y and 2 V. Through their 6 O, V1, V2, V4 and V5 each share faces with 2 Y, edges with 3 Y, and corners with 6 V (V–O–V 137 to 168°). Through their 6 O, V3 and V6 each share faces with 2 Y, edges with 2 Y, and corners with 2 Y and 6 V (V–O–V 137 to 155°).", "No other structure of this formula was found to lie lower.", "Occupations of the d shells' natural orbitals, out of 1 for each spin, with U = 1 eV on V: V6, majority 0.97, 0.35, 0.29, 0.26, 0.25 and minority 0.30, 0.28, 0.19 × 2, 0.12; V3, majority 0.96, 0.35, 0.30, 0.26, 0.25 and minority 0.30, 0.28, 0.19 × 2, 0.12; V2, majority 0.92, 0.36, 0.31, 0.28, 0.27 and minority 0.30, 0.28, 0.18, 0.17, 0.12; V4, majority 0.95, 0.36, 0.30, 0.28, 0.25 and minority 0.30, 0.27, 0.18 × 2, 0.12. Other sites are left out.", "The electrons with a U may settle in several states, and this is the lowest that a search found in this cell. The orbitals with a U have less symmetry than the starting structure, and the atoms were free to follow.", "The band gap is direct, at the zone-boundary point k = (0.5, 0, 0). Both edges of the gap belong to the majority spin. The valence bands are as high at a point near k = (0.38, 0, −0.01), to within 0.01 eV. Here k is in the reciprocal axes of the conventional cell."]}, "run_times": {"relaxation_and_ground_state": ["The learned potential PET-OMat, first guess at the structure, which DFT may not use (56 atoms): 9 s on 4 vCPUs (Intel Xeon).", "r²SCAN+U single point, 42 runs: from 60 s (56 atoms, 20 k-points, light settings) to 29 min (112 atoms, 10 k-points, spin-polarised, light settings) on 4 vCPUs, summing to 3.3 h.", "r²SCAN+U single point, 18 runs (spin-polarised): from 39 s (56 atoms, 20 k-points, light settings) to 6.3 min (112 atoms, 10 k-points, light settings) on 16 vCPUs, summing to 33 min.", "r²SCAN+U single point, 3 runs (spin-polarised): from 4 s (56 atoms, 8 k-points, light settings) to 9 s (112 atoms, 32 k-points) on one H100 GPU, summing to 19 s.", "r²SCAN+U search for the lowest filling of the orbitals (56 atoms, 6 k-points, spin-polarised, light settings): 2.3 min on one H100 GPU.", "r²SCAN+U search for the lowest filling of the orbitals (56 atoms, 6 k-points, spin-polarised, light settings): 1.8 min on 16 vCPUs (AMD EPYC).", "r²SCAN+U search for the lowest filling of the orbitals (56 atoms, 6 k-points, spin-polarised, light settings): 2.1 min on 4 vCPUs (Intel Xeon 6975P-C).", "r²SCAN+U relaxation, 3 runs (56 atoms, spin-polarised): from 8 s (64 k-points, 2 steps) to 22 s (32 k-points, 16 steps) on one H100 GPU, summing to 45 s.", "r²SCAN+U relaxation, 5 runs (spin-polarised): from 78 s (56 atoms, 40 k-points, 2 steps) to 9.6 min (56 atoms, 40 k-points, 7 steps) on 16 vCPUs, summing to 21 min.", "r²SCAN+U single point with band energies (56 atoms, 64 k-points, bands at 101 k-points, spin-polarised): 3.7 min on 16 vCPUs (AMD EPYC).", "r²SCAN+U single point with band energies (56 atoms, 64 k-points, bands at 42 k-points, spin-polarised): 8 s on one H100 GPU.", "Together these used 29 vCPU-hours and 3.5 min of an H100."]}}